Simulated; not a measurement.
{"formula": "Ho2Ge2O7", "space_group": "P4_12_12", "property": "band gap", "method": {"name": "HSE06, without phonons or spin–orbit coupling", "program": "our DFT code", "known_error": "In our tests on crystals other than halides to which it gave 4 to 6 eV, HSE06 missed 14 measured band gaps by 0.4 eV on average, nearly always too narrow, and 28 edges of absorption by as much, either way."}, "notes": ["Real 4f levels can lie within the gap, and absorb light below it.", "The remaining notes are on the crystal's structure and ground state.", "A real form can lie above another if it is made at high pressure or temperature. DFT can also misrank two forms, as r²SCAN puts rutile above anatase, and hcp Co above bcc.", "Ho is calculated as trivalent, with its 4f electrons held in the core, so their moment and levels are left out. Its PAW file is pslibrary's, regenerated with an added f projector that was set by agreement with VASP."], "structure": {"cell": {"a": 6.778, "c": 12.351}, "sites": [["Ho", "8b", 0.1259, 0.3538, 0.1146], ["Ge", "8b", 0.1001, 0.1518, 0.631], ["O", "4a", 0.804, 0.804, 0], ["O", "8b", 0.0329, 0.0774, 0.8726], ["O", "8b", 0.0639, 0.6622, 0.1788], ["O", "8b", 0.1431, 0.3176, 0.2945]], "relaxed_in": "r²SCAN", "starting_structure": "a calculated one from the Materials Project"}, "values": {"band_gap_eV": 5.77, "gap_type": "direct", "valence_top_at": "Γ", "conduction_bottom_at": "Γ", "least_direct_gap_eV": 5.77}, "ground_state": {"method": "r²SCAN", "program": "our DFT code", "energy_above_hull_meV_per_atom": 12, "band_gap_eV": 4.64, "magnetic_order_without_4f_moments": "none"}, "notes_on_the_results": {"notes": ["The remaining notes are on the crystal's structure and ground state.", "The crystal lies 12 meV per atom above another structure of this formula, one from the Materials Project in space group Fd-3m."]}, "run_times": {"this_property": ["Our DFT code, HSE06 single point with band energies (44 atoms, 8 k-points, bands at 3 k-points): 3.7 min on 16 vCPUs (AMD EPYC)."]}}